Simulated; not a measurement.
{"formula": "RbLiPbF6", "space_group": "P-31c", "property": "electric field gradients and quadrupole couplings", "method": {"name": "r²SCAN", "program": "dft", "known_error": "In our tests on 74 crystals, 83 quadrupole couplings of various elements lay typically 10% from the measured ones, and within 25% four times in five, though small ones can be far off."}, "notes": ["The gradients are for atoms at rest. Vzz is the tensor's principal value of largest size. A coupling is the size of eQVzz/h, for the isotope's tabulated quadrupole moment Q (Stone, IAEA, INDC(NDS)-0833, 2021).", "Spin–orbit coupling is left out, which can move the gradients at and beside Pb. In our tests it moved some heavy elements' by next to nothing, and Bi's in Bi₂Se₃ by over half.", "We haven't compared a gradient at Pb with measurement, so the known error doesn't cover it.", "The remaining notes are on the crystal's structure and ground state.", "The gap of a halide in r²SCAN is typically 25 to 35% too narrow, by our tests."], "structure": {"cell": {"a": 5.459, "c": 12.276}, "sites": [["Rb", "2b", 0, 0, 0], ["Li", "2c", "1/3", "2/3", 0.25], ["Pb", "2d", "2/3", "1/3", 0.25], ["F", "12i", 0.0042, 0.3803, 0.1562]], "relaxed_in": "r²SCAN", "starting_structure": "a calculated one from the Alexandria database"}, "values": {"sites": {"Rb": {"Vzz_1e21_V_per_m2": -3.95, "asymmetry": 0.0, "isotope": "87Rb", "quadrupole_coupling_size_MHz": 12.8, "highest_NQR_line_MHz": 6.38}, "Li": {"Vzz_1e21_V_per_m2": -0.048, "asymmetry": 0.0, "Vzz_axis": "along c", "isotope": "7Li", "quadrupole_coupling_size_MHz": 0.046, "highest_NQR_line_MHz": 0.023}, "Pb": {"Vzz_1e21_V_per_m2": 5.33, "asymmetry": 0.0}, "F": {"Vzz_1e21_V_per_m2": 12.7, "asymmetry": 0.12}}}, "ground_state": {"method": "r²SCAN", "program": "dft", "energy_above_hull_meV_per_atom": 26, "magnetic_order": "none"}, "run_times": {"this_property": ["r²SCAN single point with electric field gradients (18 atoms, 147 k-points): 16 s on 4 vCPUs (Intel Xeon)."]}}